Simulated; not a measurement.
{"formula": "La8RhIr3Au4", "space_group": "R-3m", "property": "Mössbauer parameters", "of": {"nucleus": "197Au"}, "method": {"name": "r²SCAN", "program": "dft", "known_error": "Those of linear gold(I) were 11 to 38% too small, and those of square-planar gold(III) up to 1.9 mm/s off, most of all where the measured one is near zero."}, "notes": ["Spin–orbit coupling is left out, which can move the gradients at and beside Ir and Au. In our tests it moved some heavy elements' by next to nothing, and Bi's in Bi₂Se₃ by over half.", "The line was fitted to shifts from −1.47 to +2.45 mm/s, so one outside that range may be further off."], "caution": "Some of these results are doubtful; see the notes after them.", "values": {"sites": {"Au1": {"isomer_shift_mm_per_s": null, "quadrupole_splitting_mm_per_s": 0.08, "Vzz_1e21_V_per_m2": 0.79, "asymmetry": 0, "Vzz_axis": "along c"}, "Au2": {"isomer_shift_mm_per_s": null, "quadrupole_splitting_mm_per_s": 0.16, "Vzz_1e21_V_per_m2": 1.51, "asymmetry": 0.23, "Vzz_axis": "at 47° to its shortest bond (to La)"}}}, "structure": {"cell": {"a": 8.462, "c": 21.608}, "sites": [["La", "6c", 0, 0, 0.2609], ["La", "18h", 0.1661, 0.8339, 0.5941], ["Rh", "3a", 0, 0, 0], ["Ir", "9e", 0.5, 0, 0], ["Au", "3b", 0, 0, 0.5], ["Au", "9d", 0.5, 0, 0.5]], "relaxed_in": "r²SCAN", "starting_structure": "a calculated one from the Alexandria database"}, "ground_state": {"method": "r²SCAN", "program": "dft", "energy_above_hull_meV_per_atom": 39, "magnetic_order": "none"}, "notes_on_the_results": {"notes": ["The parameters are for atoms at rest. Velocities are for the γ ray of 77.3 keV. The splitting has the sign of eQVzz, for the ground level's tabulated quadrupole moment Q of +547 mb (Stone, IAEA, INDC(NDS)-0833, 2021). A site's number counts its element's sites in the structure's order.", "At Au1 the isomer shift comes out as +8.92 mm/s.", "At Au1, a coarser mesh of k-points changes the quadrupole splitting by 0.02 mm/s.", "At Au2 the isomer shift comes out as +8.94 mm/s.", "At Au2, a coarser mesh of k-points changes the quadrupole splitting by 0.02 mm/s.", "By Löwdin's projections in the DFT code, Au1's d orbitals hold 9.65 electrons, and dxy + dx²−y² − (dxz + dyz)/2 − dz² is +0.03, with z along the axis of Vzz; Au2's d orbitals hold 9.66 electrons, and dxy + dx²−y² − (dxz + dyz)/2 − dz² is +0.02, with z along the axis of Vzz. These counts move charge from anions to cations, so they compare only between sites with like neighbours, and to about 0.03 electron. A positive imbalance makes Vzz more positive, but uneven p orbitals, which aren't counted, often outweigh it.", "The isomer shift is against a source in Pt, from the density at the nucleus by a straight line that is fitted to the measured shifts of 12 sites. It misses those by nearly a fifth of their range, so the shift isn't given as a value."]}, "run_times": {"this_property": ["r²SCAN single point with electric field gradients (16 atoms, 432 k-points): 2.4 min on 4 vCPUs (Intel Xeon).", "r²SCAN single point with electric field gradients on a coarser k-mesh as a check (16 atoms, 6×6×6 k-mesh): 1.7 min on 4 vCPUs (Intel Xeon).", "r²SCAN single point (16 atoms, 8×8×8 k-mesh): 34 s on 16 vCPUs (Intel Xeon).", "Together these used 25 vCPU-minutes."]}}